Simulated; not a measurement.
{"formula": "V5NiPd4", "space_group": "P4/mmm", "property": "Bader charges", "method": {"name": "r²SCAN, with Bader's analysis of the density", "program": "our DFT code", "known_error": "In our tests on over 100 crystals, our DFT code's and VASP's mean charges of an element differed by 0.01 e in the median, and by about 0.3 e at most, in perchlorates, where our DFT code's match a calculation with all the electrons."}, "notes": ["A Bader charge is not an oxidation state: in a salt it's usually smaller, and in an alloy it also counts how the atoms share the space.", "Our own script averages the atoms' charges, and gives any maximum of the density on a bond between two like atoms of a non-metal or metalloid to those atoms.", "Electrons between the atoms, as in an electride, count as an atom's unless the density has a maximum there.", "The remaining notes are on the crystal's structure and ground state.", "r²SCAN can give a metal moments that are too large, or that the real one lacks, and can choose the wrong order."], "values": {"mean_charges_e": {"V": 0.93, "Ni": -0.92, "Pd": -0.93}, "mean_basin_volumes_Å3": {"V": 10.7, "Ni": 14.3, "Pd": 17.4}}, "structure": {"cell": {"a": 2.688, "c": 19.038}, "sites": [["V", "1a", 0, 0, 0], ["V", "2g", 0, 0, 0.2051], ["V", "2g", 0, 0, 0.4105], ["Ni", "1d", 0.5, 0.5, 0.5], ["Pd", "2h", 0.5, 0.5, 0.1026], ["Pd", "2h", 0.5, 0.5, 0.3068]], "relaxed_in": "r²SCAN", "starting_structure": "a calculated one from the Alexandria database"}, "ground_state": {"method": "r²SCAN", "program": "our DFT code", "energy_above_hull_meV_per_atom": 56, "magnetic_order": "antiferromagnetic"}, "run_times": {"this_property": ["Our DFT code, r²SCAN single point with Bader charges (20 atoms, 392 k-points, spin-polarised): 57 s on 16 vCPUs (Intel Xeon)."]}}